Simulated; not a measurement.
{"formula": "CaLaNi2Al4", "space_group": "Amm2", "property": "optical response and colour of a metal", "method": {"name": "r²SCAN", "program": "dft", "known_error": "In our tests on 21 metals, its reflectance near 633 nm missed the measured one by 4 percentage points in the median, but by 19 to 28 in copper, TiN and AuAl₂, and in an earlier test by 38 in VN."}, "notes": ["The spectrum is that of independent particles, without local fields or spin–orbit coupling. The free electrons' damping isn't calculated, but taken as 0.1 eV. The transitions between bands are smeared by 0.1 eV, and their lifetimes, which would smooth peaks and dips, are left out.", "A reflectance is a flat surface's at normal incidence, and the colour is that of its mirror reflection in daylight. They and ε are means over polarisations. The film is free-standing and has that mean ε, and the sunlight is AM1.5G. The sphere is far smaller than the wavelength, and a value for a range is a mean over photon energy. The dip is the lowest clear local minimum from 390 to 750 nm, and its place is only rough.", "r²SCAN misplaces the f levels of La, so the transitions from or to them are unreliable.", "The lowest plasmon is taken as the first energy at which ε₁ rises through zero with an ε₂ under 2, or under 5 if that zero is sharp. The strongest peak of energy loss can lie far higher. Over 8 eV ε₁ often grazes zero, so the plasmon can be many eV wide, and another zero could have counted. Its energy hasn't been tested against measurement."], "values": {"unscreened_plasma_energy_of_free_electrons_eV": 3.59, "least_unscreened_plasma_energy_over_polarisations_eV": 3.23, "polarisation_of_plasmon_and_onset": "along b", "lowest_plasmon_eV": 13.69, "interband_onset_eV": null, "reflectance_percent": {"450 nm": 52, "550 nm": 51, "633 nm": 49, "650 nm": 50}, "permittivity_at_633_nm": {"ε1": 1.2, "ε2": 16}, "dip_in_reflectance": {"wavelength_nm": 620, "reflectance_percent": 48}, "interband_ε2": {"0.5 eV": 70, "0.75 eV": 35, "1 eV": 24, "1.25 eV": 23, "1.5 eV": 16, "2 eV": 16, "3 eV": 12, "5 eV": 7.7}, "colour_CIELAB": {"L*": 77, "a*": -2, "b*": -1, "C*": 2}, "sunlight_absorbed_by_an_opaque_piece_percent": 43, "daylight_through_a_10_nm_film_percent": 26, "width_of_hyperbolic_range_eV": 0.0, "absorption_of_a_small_sphere_in_water_um2_per_um3": {"400 to 700 nm": 17, "700 to 1350 nm": 6.9}, "mean_interband_ε2_from_800_to_2500_nm": 30}, "structure": {"cell": {"a": 7.041, "b": 4.063, "c": 10.819}, "sites": [["Ca", "2a", 0, 0, 0], ["La", "2b", 0.5, 0, 0.0985], ["Ni", "2a", 0, 0, 0.2682], ["Ni", "2b", 0.5, 0, 0.8276], ["Al", "4c", 0.1883, 0, 0.7264], ["Al", "4c", 0.3067, 0, 0.3749]], "relaxed_in": "r²SCAN", "starting_structure": "a calculated one from the Open Quantum Materials Database"}, "ground_state": {"method": "r²SCAN", "program": "dft", "energy_above_hull_meV_per_atom": 19, "magnetic_order": "none"}, "notes_on_the_results": {"notes": ["The free electrons' plasma energy is 3.59 eV (3.3 along a, 4.2 along b and 3.2 along c). The plasmon is given for light polarised along b, where the crystal conducts best. That polarisation's ε₁ first rises through zero at 1.97 eV, but with an ε₂ of 13 that is too damped to count as a plasmon. The lowest zero that is sharp, or has little loss, is the plasmon at 13.69 eV.", "For light polarised along b, the ε₂ of the transitions between bands is already over 1 at 0.3 eV, the lowest energy that is looked at, so no onset is given. A clear window, in which it stays under 1 just above the plasmon, is looked for only where the plasmon lies under 5 eV.", "At 633 nm, by axis, ε is 3.4 + 16i along a, −0.33 + 13i along b and 0.56 + 19i along c. Depending on the polarisation, it reflects 47% along a, 47% along b and 52% along c, a contrast of 6 points by the unrounded values.", "The absorption of a small sphere of it in water has no strong, clear peak between 0.5 and 5 eV, but rises to 69 μm² per μm³ by 5 eV. The sphere's plasmon needs ε₁ near −3.5 and a small ε₂.", "From 1.10 eV to 1.97 eV, ε₁ is negative for one polarisation and positive for another, and that is the widest of several such stretches. But to count as hyperbolic it has to be larger in size than ε₂ in both, and no such range is 0.05 eV wide. Within that stretch it comes nearest at 1.60 eV, where ε is 0.74 + 14i along a, −6.2 + 16i along b and 5.3 + 19i along c."]}, "run_times": {"this_property": ["r²SCAN single point with independent-particle optics (8 atoms, 384 k-points, 109 bands, k·p interpolation between the k-points): 2.2 min on 4 vCPUs (AMD EPYC)."]}}